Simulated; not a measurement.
{"material": "amorphous Zn₅₄Ge₃₀Mg₉Ga₇ oxide", "nominal_atomic_percent": {"Ga": 3.0, "Ge": 12.85, "Mg": 3.85, "O": 57.17, "Zn": 23.13}, "how_its_cells_were_made": "The learned potential PET-MAD-S 1.6 cooled 6 melts of about 99 atoms (starting temperature 3000 to 3700 K) at 67 to 82 K/ps, with its pressure corrected to DFT's, to 45% of their starting temperature, and then to 300 K in a few ps. VASP, in r²SCAN+rVV10 without spin, then relaxed each glass's atoms and volume at 0 K. Springs kept the hot anions from pairing. So fast a quench leaves more disorder than a real glass has, and the composition may really crystallise or unmix.", "cell": "Number 4 of 6. One cell's values scatter about the glass's.", "atoms_in_the_cell": {"Ga": 4, "Ge": 13, "Mg": 3, "O": 58, "Zn": 23}, "structure": {"method": "A learned potential's quench, last relaxed in r²SCAN+rVV10 by our DFT code.", "cubic_cell_side_angstrom": 10.628, "positions_angstrom": {"Ga": [[3.82, 4.46, 0.08], [1.6, 0.19, 7.59], [3.6, 2.35, 7.97], [2.96, 0.74, 2.68]], "Ge": [[8.75, 10.42, 7.88], [1.03, 4.45, 7.19], [9.02, 4.84, 7.95], [8.75, 5.94, 1.46], [9.58, 7.98, 3.41], [6.72, 6.51, 7.47], [2.5, 5.83, 4.94], [7.88, 1.2, 1.08], [9.7, 2.27, 9.19], [1.27, 9.16, 1.76], [7.08, 1.71, 3.97], [1.71, 2.19, 5.08], [5.66, 9.59, 7.95]], "Mg": [[5.26, 4.25, 5.91], [3.48, 9.61, 10.15], [4.65, 0.65, 5.49]], "O": [[5.1, 2.34, 6.78], [5.48, 7.92, 3.25], [3.5, 0.61, 0.94], [10.39, 5.64, 0.94], [9.38, 9.61, 6.44], [8.53, 9.51, 9.41], [2.44, 3.55, 1.02], [2.52, 7.99, 2.13], [6.71, 2.28, 0.35], [3.46, 7.33, 5.07], [2.79, 0.74, 8.83], [7.58, 4.67, 1.49], [2.51, 2.3, 3.55], [2.5, 3.81, 7.85], [7.05, 10.3, 7.17], [8.33, 1.65, 2.72], [8.72, 3.82, 9.5], [5.13, 6.01, 6.94], [5.31, 10.35, 9.46], [0.9, 3.71, 5.47], [0.07, 8.01, 8.59], [10.35, 8.34, 1.86], [5.65, 2.56, 3.5], [4.56, 9.65, 6.63], [10.07, 3.23, 7.46], [2.4, 5.89, 10.48], [6.98, 10.32, 1.25], [10.52, 0.53, 8.37], [1.28, 10.5, 2.85], [3.22, 8.1, 8.72], [0.2, 5.27, 8.59], [0.64, 2.65, 9.86], [0.13, 8.03, 4.68], [1.61, 6.07, 6.47], [5.34, 5.25, 9.9], [7.26, 7.37, 5.97], [8.11, 7.34, 0.59], [3.88, 10.45, 3.91], [8.92, 6.35, 3.23], [8.11, 6.3, 8.6], [1.56, 9.37, 6.54], [4.9, 8.19, 0.36], [8.28, 1.51, 8.27], [6.48, 0.15, 4.53], [2.65, 1.4, 6.33], [7.33, 4.46, 7.21], [4.16, 2.8, 9.72], [1.7, 5.55, 3.41], [7.85, 2.45, 5.37], [9.58, 5.65, 6.37], [9.35, 1.16, 0.12], [1.42, 9.54, 0.07], [4.5, 5.04, 1.88], [8.32, 9.1, 3.68], [6.19, 7.98, 8.51], [0.25, 1.2, 5.07], [6.43, 5.14, 4.5], [3.6, 4.48, 4.9]], "Zn": [[7.65, 9.3, 5.5], [10.55, 7.52, 6.68], [5.11, 1.33, 10.61], [0.35, 9.93, 5.09], [3.14, 8.26, 6.79], [9.18, 7.59, 9.61], [6.9, 4.17, 10.3], [4.58, 6.94, 9.42], [8.18, 5.62, 5.06], [6.51, 9.5, 2.94], [9.68, 2.58, 5.66], [3.03, 4.07, 2.87], [1.6, 7.11, 9.21], [5.53, 6.86, 4.91], [0.84, 4.45, 10.43], [1.56, 6.27, 1.65], [6.99, 2.48, 7.22], [3.64, 8.63, 3.63], [6.12, 4.32, 2.78], [2.31, 1.9, 10.52], [4.87, 6.9, 1.69], [6.73, 8.81, 10.62], [10.33, 10.07, 10.1]]}}, "density": {"method": "The volume that VASP's r²SCAN+rVV10 gave after the learned potential's quench.", "known_error": "It was 4% from the measured density (root mean square) in 45 oxide glasses and dense films.", "g_per_cm3": 5.16}, "thermal_conductivity": {"method": "Calculated by the harmonic theory of Allen and Feldman, in r²SCAN+rVV10 without spin, by our plane-wave PAW DFT code. That relaxed the cell's atoms again at its volume, to 0.003 eV/Å, and found its force constants by perturbation theory, at 500 eV and Γ. They were interpolated to 4×4×4 wavevectors, with the long-ranged forces of the Born charges. A mode's diffusivity sums its couplings to the others by the heat flux, and we gave that sum's delta function a Gaussian's standard deviation of 1 meV, which is four spacings of the lower half of the modes. The modes have Bose–Einstein statistics, and the structure is frozen at every temperature. Anharmonicity, the long free paths of sound waves, any electrons' heat and a film's interfaces are left out.", "known_error": "It usually reads low, and it failed its check on films. For about 55 bulk oxide glasses at room temperature, it gave a median 0.8 of the measured value, and 0.65 to 1.1 for eight in ten. About a quarter of those were measured as diffusivities, which we multiplied by our own heat capacities. For 19 oxide and nitride films the median was 0.8 too, but that range was 0.5 to 1.6, and it predicted the changes between one laboratory's films no better than assuming none. In–Zn and In–Ga–Zn oxides read 0.45 to 0.75, and no oxide of Hf or Zr could be checked. Other temperatures are nearly unchecked, and the cold values can be much lower still, as Si₃N₄'s was at 100 K.", "at_300_k_w_per_m_k": 0.795, "along_x_y_and_z_at_300_k_w_per_m_k": [0.787, 0.802, 0.797], "by_temperature_w_per_m_k": {"100 K": 0.464, "150 K": 0.603, "200 K": 0.693, "250 K": 0.754, "300 K": 0.795, "400 K": 0.846, "500 K": 0.874, "600 K": 0.891}}, "dielectric_response": {"method": "Perturbation theory in r²SCAN+rVV10 by our DFT code, on a shifted 2×2×2 mesh, with the ions' part from the harmonic modes at Γ. One soft mode can dominate that part in a cell.", "known_error": "These weren't themselves checked against measurements. In 356 oxide cells both constants were a median 2% above those of a method in VASP, whose static constant erred by about 25% against measured oxides. That one was 1.6 to 1.8 times too high for five of nine films with much La or Zr, and only 0.4 to 0.6 of the four highest measured constants, those of Nb₂O₅, SrTa₂O₆, LaLuO₃ and a bismuth borate.", "electronic_dielectric_constant": 3.64, "static_dielectric_constant": 13.3, "mean_born_charges_e": {"Ga": 2.9, "Ge": 3.41, "Mg": 2.18, "O": -1.93, "Zn": 2.15}}, "run_times": ["r²SCAN+rVV10 relaxation, perturbation theory with a field and Allen–Feldman sums in our DFT code (101 atoms): 813 s on 16 vCPUs (AMD EPYC)."]}